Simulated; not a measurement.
{"formula": "C12H21NO", "space_group": "P2_1", "property": "orbital make-up of the electronic states", "method": {"name": "r²SCAN+rVV10, with Löwdin's projections of the states", "program": "our DFT code", "known_error": "In our tests on 61 crystals, our DFT code and VASP agreed within 0.05 eV on a centre and 1 point on a share nine times in ten, but another choice of orbitals often changes a share by 10 to 60% of itself, and typically moves a centre by 0.1 eV, or by 0.3 for an early metal's d and 0.7 for a metal's p."}, "notes": ["Our DFT code projects the states on free atoms' orbitals, made orthogonal by Löwdin's method, and our own script averages over energy, so counts and shares are approximate.", "A shell's centre is the mean energy of the middle 80% of its filled states, over all its element's atoms, and its marks are the means around their 10% and 90% points. Its count includes its share of the bonds, so a formally empty shell has one too.", "What a shell has below the lowest energy that is counted, as in the 2s bands of N, O and F, is left out, so its count can be short.", "Energies are from the valence-band top, and states are counted down to −12 eV. A shell may have gaps between its marks, so its centre is a mean and needn't be a level. Weight in a distant band can pull a mark far out, and the centre too.", "The shares of the highest filled and the lowest empty state are means over any states that are degenerate with them. Those within 0.3 eV can differ, since a flatter band nearby can outweigh that state.", "The rest of the states lies in shells that aren't named, such as most elements' outer s, or in no orbital, as between the atoms.", "The remaining notes are on the crystal's structure and ground state.", "In a crystal of molecules, the gap in r²SCAN+rVV10 was typically 35 to 45% narrower than by G₀W₀ in our tests."], "values": {"filled_shells": {"C 2p": {"electrons_per_atom": 2.9, "centre_eV": -4.83, "lower_mark_eV": -8.3, "upper_mark_eV": -2.1}, "H 1s": {"electrons_per_atom": 0.7, "centre_eV": -5.16, "lower_mark_eV": -9.1, "upper_mark_eV": -2.6}, "O 2p": {"electrons_per_atom": 4.8, "centre_eV": -3.62, "lower_mark_eV": -8.3, "upper_mark_eV": -0.8}, "N 2p": {"electrons_per_atom": 3.5, "centre_eV": -3.98, "lower_mark_eV": -9.3, "upper_mark_eV": -0.1}}, "shares_within_0.3_eV_of_the_valence_band_top_percent": {"N 2p": 43, "O 2p": 21, "C 2p": 19, "H 1s": 11, "the rest": 6}, "shares_within_0.3_eV_of_the_conduction_band_bottom_percent": {"C 2p": 71, "H 1s": 15, "N 2p": 1, "the rest": 13}, "shares_of_the_highest_filled_state_percent": {"N 2p": 42, "C 2p": 21, "O 2p": 20, "H 1s": 11, "the rest": 6}, "shares_of_the_lowest_empty_state_percent": {"C 2p": 73, "H 1s": 16, "N 2p": 1, "the rest": 11}}, "structure": {"cell": {"a": 6.193, "b": 10.384, "c": 8.465, "beta": 102.46}, "sites": [["C", "2a", 0.0251, 0, 0.4093], ["C", "2a", 0.0479, 0.5078, 0.7718], ["C", "2a", 0.1304, 0.4375, 0.5012], ["C", "2a", 0.1366, 0.6254, 0.0921], ["C", "2a", 0.2201, 0.0458, 0.4882], ["C", "2a", 0.2188, 0.7338, 0.7679], ["C", "2a", 0.2485, 0.5952, 0.827], ["C", "2a", 0.2568, 0.6878, 0.2483], ["C", "2a", 0.4045, 0.7862, 0.1878], ["C", "2a", 0.3874, 0.3087, 0.1977], ["C", "2a", 0.4097, 0.8067, 0.8765], ["C", "2a", 0.4591, 0.7235, 0.0372], ["H", "2a", 0.0096, 0.6918, 0.0267], ["H", "2a", 0.089, 0.043, 0.1774], ["H", "2a", 0.071, 0.4478, 0.3711], ["H", "2a", 0.0545, 0.5348, 0.1082], ["H", "2a", 0.062, 0.7719, 0.7874], ["H", "2a", 0.0902, 0.4111, 0.822], ["H", "2a", 0.1471, 0.3344, 0.5289], ["H", "2a", 0.1447, 0.7313, 0.3167], ["H", "2a", 0.2191, 0.745, 0.6396], ["H", "2a", 0.2691, 0.039, 0.6191], ["H", "2a", 0.249, 0.356, 0.1164], ["H", "2a", 0.2968, 0.4786, 0.5349], ["H", "2a", 0.3142, 0.8755, 0.1526], ["H", "2a", 0.335, 0.0901, 0.4243], ["H", "2a", 0.3566, 0.6157, 0.325], ["H", "2a", 0.3351, 0.2111, 0.2193], ["H", "2a", 0.3902, 0.5527, 0.787], ["H", "2a", 0.3678, 0.1923, 0.9396], ["H", "2a", 0.4236, 0.3606, 0.3126], ["H", "2a", 0.4769, 0.9892, 0.9295], ["H", "2a", 0.4474, 0.3094, 0.7214], ["O", "2a", 0.3416, 0.9345, 0.8981], ["N", "2a", 0.3166, 0.6059, 0.0052]], "relaxed_in": "r²SCAN+rVV10", "starting_structure": "a measured one from the Crystallography Open Database"}, "ground_state": {"method": "r²SCAN+rVV10", "program": "our DFT code", "energy_above_hull_meV_per_atom": 119, "magnetic_order": "none"}, "notes_on_the_results": {"notes": ["The remaining notes are on the crystal's structure and ground state.", "Its volume ends 7% smaller than in the measured structure from which it began. The calculation leaves out thermal and zero-point expansion."]}, "run_times": {"this_property": ["Our DFT code, r²SCAN+rVV10 single point with density of states (70 atoms, 36 k-points, 378-point k-mesh for the density of states): 4.3 min on 16 vCPUs (Intel Xeon)."]}}